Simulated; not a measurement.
{"series": "Added F atoms in amorphous In–Ga–Zn oxides with In:Zn = 1:2", "what_changes": "Ga's share of the cations, and the rate of cooling where the members' names differ in it", "about": "These values are gathered from the members' own records, and the series may have further members that aren't given here. A pair of members is compared in the methods that have both. The methods disagree on it if two put it in opposite orders, each by more than any stated margin, and it's otherwise too close to tell if one is within that margin. Signs are counted likewise. A percentage is null where the mean size is within the margin. Agreement between methods doesn't show that they're right.", "quantities": [{"quantity": "the mean over sites of the barrier of the lowest hop found at charge −1 (F moves to another place), in eV", "methods_and_checks": ["Plane-wave PAW DFT in our DFT code, in periodic amorphous cells of about 72 metal atoms that a learned potential quenched and r²SCAN relaxed. r²SCAN found the structures, and the hybrids are single points there. DD-PBE0 has 1/ε∞ of exact exchange, and HISS is a double range-separated hybrid. Each site is an O that was chosen at random, apart from its cell's others. \"HSE06, relaxed\" is no single point, but has each structure converged again in HSE06. At each charge DFT relaxed starting structures about the site. Where a first round of those gave a form of the wanted sort, with an even number of electrons, a learned potential proposed more. The lowest form of that sort was taken, which needn't be the lowest in the cell. Where hops were searched, it then settled, step by step, into any lower minimum that it reaches with its charge kept, either over less than 0.2 eV or, if that minimum is no hop away, by a way no higher than its lowest hop. The film wasn't annealed about it. Only the ion F⁻ was searched, between the film's atoms or in the place of an O that it pushes out. The first starts lay within about 3.5 Å of the chosen O, and were followed wherever they relaxed to. A hop moves the defect by over 1.5 Å, or changes which anions are bonded to each other. It keeps its charge all the way, and in r²SCAN has a barrier back of at least 0.15 eV. Ways on which the charge leaves for a band weren't aimed at, and don't count. A move of under 2.5 Å counts only if the ion both loses a metal and gains one. Changing places with an O was hardly searched. A hop may only cross the void that it's in, and leaving that can take several times as much, so the lowest doesn't show how mobile it is. A hop's barrier is r²SCAN's highest saddle over the start, with no zero-point energy or correction for images. Where it has several, those within 0.1 eV of that one were tested too, and some lower ones, as where its prefactor is large. Its rate adds the waiting time over any of them that lengthens the wait by a quarter or more in some method. An untested one may still be the slowest. A rate is along that one way, and counts no time in any minimum but the start. A hop's end may fall further. A single hop may be undone, so these aren't the activation energies of diffusion. A hop is a site's lowest of its sort in r²SCAN, even where the defect would sooner ionise. A site has no value where none of that sort was converged, and may have none where its search suggests a lower one, so those that have one needn't be typical. Nor has it one in a method in which the hop is shallow, with a filled level at its start or a counted saddle over the conduction edge or within 0.3 eV of it. Of a site's hops that end with the same sort of bonds among anions, only the lowest counts, and none does where a lower way was left unjoined. Two sites that lead to one form and hop count once. The methods share their sites, so they can agree on a difference that is only the sites' scatter. At 14 sites of seven such defects in two compositions, r²SCAN's search was repeated with about twice the starts and paths. Two, of F and Cl in an O's place, found lower starts and hadn't ended. Of the others' 14 lowest barriers, eight stayed within 0.05 eV, and six fell, by 3 to 23%, so a lower hop is often missed. Converged again in cells four times as large, in r²SCAN at the lower cutoff, 13 barriers moved by 0.06 eV (root mean square; 4% of their mean), and one of them by about 20%. Another, which moves 26 atoms, didn't converge there. At the same structures, 94 r²SCAN barriers, none of them O₂'s, differed in VASP by 0.05 eV (root mean square; 4% of their mean), and the oxide ion's by 9%. Against the RPA at the same structures, 131 barriers of F, Cl, N₂ and the oxide ion differed by 8% in r²SCAN, 4% in HSE06, 5% in DD-PBE0 and 14% in HISS (root mean squares, over their mean of 1.3 eV). These defects' prefactors weren't tested, and nor was the harmonic approximation. We know of no measured barrier or rate that is surely this defect's, so these values are unchecked."], "members": [{"member": "In:Ga:Zn = 1:0:2, cooled at 10 K/ps", "note": "Over 12 of 14 sites, with a standard error of about 0.11.", "r²SCAN": 0.97, "HSE06": 0.98, "DD-PBE0": 0.98, "HISS": 1.0, "HSE06, relaxed": 0.97}, {"member": "In:Ga:Zn = 1:1:2, cooled at 30 K/ps", "note": "Over 13 of 16 sites, with a standard error of about 0.10.", "r²SCAN": 1.08, "HSE06": 1.09, "DD-PBE0": 1.1, "HISS": 1.11, "HSE06, relaxed": 1.09}, {"member": "In:Ga:Zn = 1:3:2, cooled at 10 K/ps", "note": "Over 14 of 16 sites, with a standard error of about 0.09.", "r²SCAN": 1.08, "HSE06": 1.13, "DD-PBE0": 1.16, "HISS": 1.25, "HSE06, relaxed": 1.13}], "agreement": {"margin": 0.16, "all methods": {"on_each_member's_sign": {"agree": 3, "disagree": 0}, "on_each_pair's_order": {"agree": 0, "disagree": 0, "too_close_to_tell": 3}}, "HSE06 against r²SCAN": {"on_each_member's_sign": {"agree": 3, "disagree": 0}, "on_each_pair's_order": {"agree": 0, "disagree": 0, "too_close_to_tell": 3}, "mean_difference": 0.0233, "mean_absolute_difference_as_percent_of_the_mean_size": 2.2, "mean_absolute_difference_in_changes_between_members_as_percent_of_their_mean_size": null}, "DD-PBE0 against r²SCAN": {"on_each_member's_sign": {"agree": 3, "disagree": 0}, "on_each_pair's_order": {"agree": 0, "disagree": 0, "too_close_to_tell": 3}, "mean_difference": 0.0367, "mean_absolute_difference_as_percent_of_the_mean_size": 3.5, "mean_absolute_difference_in_changes_between_members_as_percent_of_their_mean_size": null}, "HISS against r²SCAN": {"on_each_member's_sign": {"agree": 3, "disagree": 0}, "on_each_pair's_order": {"agree": 0, "disagree": 0, "too_close_to_tell": 3}, "mean_difference": 0.0767, "mean_absolute_difference_as_percent_of_the_mean_size": 7.3, "mean_absolute_difference_in_changes_between_members_as_percent_of_their_mean_size": null}, "HSE06, relaxed against r²SCAN": {"on_each_member's_sign": {"agree": 3, "disagree": 0}, "on_each_pair's_order": {"agree": 0, "disagree": 0, "too_close_to_tell": 3}, "mean_difference": 0.02, "mean_absolute_difference_as_percent_of_the_mean_size": 1.9, "mean_absolute_difference_in_changes_between_members_as_percent_of_their_mean_size": null}}}, {"quantity": "the mean over sites of log10 of the rate per second of the lowest hop found at charge −1 (F moves to another place), at 400 °C", "methods_and_checks": ["Plane-wave PAW DFT in our DFT code, in periodic amorphous cells of about 72 metal atoms that a learned potential quenched and r²SCAN relaxed. r²SCAN found the structures, and the hybrids are single points there. DD-PBE0 has 1/ε∞ of exact exchange, and HISS is a double range-separated hybrid. Each site is an O that was chosen at random, apart from its cell's others. \"HSE06, relaxed\" is no single point, but has each structure converged again in HSE06. At each charge DFT relaxed starting structures about the site. Where a first round of those gave a form of the wanted sort, with an even number of electrons, a learned potential proposed more. The lowest form of that sort was taken, which needn't be the lowest in the cell. Where hops were searched, it then settled, step by step, into any lower minimum that it reaches with its charge kept, either over less than 0.2 eV or, if that minimum is no hop away, by a way no higher than its lowest hop. The film wasn't annealed about it. Only the ion F⁻ was searched, between the film's atoms or in the place of an O that it pushes out. The first starts lay within about 3.5 Å of the chosen O, and were followed wherever they relaxed to. A hop moves the defect by over 1.5 Å, or changes which anions are bonded to each other. It keeps its charge all the way, and in r²SCAN has a barrier back of at least 0.15 eV. Ways on which the charge leaves for a band weren't aimed at, and don't count. A move of under 2.5 Å counts only if the ion both loses a metal and gains one. Changing places with an O was hardly searched. A hop may only cross the void that it's in, and leaving that can take several times as much, so the lowest doesn't show how mobile it is. A hop's barrier is r²SCAN's highest saddle over the start, with no zero-point energy or correction for images. Where it has several, those within 0.1 eV of that one were tested too, and some lower ones, as where its prefactor is large. Its rate adds the waiting time over any of them that lengthens the wait by a quarter or more in some method. An untested one may still be the slowest. A rate is along that one way, and counts no time in any minimum but the start. A hop's end may fall further. A single hop may be undone, so these aren't the activation energies of diffusion. A hop is a site's lowest of its sort in r²SCAN, even where the defect would sooner ionise. A site has no value where none of that sort was converged, and may have none where its search suggests a lower one, so those that have one needn't be typical. Nor has it one in a method in which the hop is shallow, with a filled level at its start or a counted saddle over the conduction edge or within 0.3 eV of it. Of a site's hops that end with the same sort of bonds among anions, only the lowest counts, and none does where a lower way was left unjoined. Rates are from harmonic transition-state theory with quantum modes and no thermal expansion, times Skodje and Truhlar's tunnelling factor for a parabolic barrier. A prefactor is one saddle's rate divided by exp(−barrier/kT), so it includes the zero-point energy, which the barrier leaves out. Every method's rate has r²SCAN's prefactor, in which any other mode within 15 cm⁻¹ of zero counts as 15. Two sites that lead to one form and hop count once. The methods share their sites, so they can agree on a difference that is only the sites' scatter. At 14 sites of seven such defects in two compositions, r²SCAN's search was repeated with about twice the starts and paths. Two, of F and Cl in an O's place, found lower starts and hadn't ended. Of the others' 14 lowest barriers, eight stayed within 0.05 eV, and six fell, by 3 to 23%, so a lower hop is often missed. Converged again in cells four times as large, in r²SCAN at the lower cutoff, 13 barriers moved by 0.06 eV (root mean square; 4% of their mean), and one of them by about 20%. Another, which moves 26 atoms, didn't converge there. At the same structures, 94 r²SCAN barriers, none of them O₂'s, differed in VASP by 0.05 eV (root mean square; 4% of their mean), and the oxide ion's by 9%. Against the RPA at the same structures, 131 barriers of F, Cl, N₂ and the oxide ion differed by 8% in r²SCAN, 4% in HSE06, 5% in DD-PBE0 and 14% in HISS (root mean squares, over their mean of 1.3 eV). These defects' prefactors weren't tested, and nor was the harmonic approximation. We know of no measured barrier or rate that is surely this defect's, so these values are unchecked."], "members": [{"member": "In:Ga:Zn = 1:0:2, cooled at 10 K/ps", "note": "Over 12 of 14 sites, with a standard error of about 0.85.", "r²SCAN": 5.7, "HSE06": 5.6, "DD-PBE0": 5.6, "HISS": 5.4, "HSE06, relaxed": 5.6}, {"member": "In:Ga:Zn = 1:1:2, cooled at 30 K/ps", "note": "Over 13 of 16 sites, with a standard error of about 0.72.", "r²SCAN": 4.6, "HSE06": 4.5, "DD-PBE0": 4.5, "HISS": 4.4, "HSE06, relaxed": 4.5}, {"member": "In:Ga:Zn = 1:3:2, cooled at 10 K/ps", "note": "Over 14 of 16 sites, with a standard error of about 0.66.", "r²SCAN": 4.8, "HSE06": 4.5, "DD-PBE0": 4.3, "HISS": 3.6, "HSE06, relaxed": 4.5}], "agreement": {"margin": 1.2, "all methods": {"on_each_member's_sign": {"agree": 3, "disagree": 0}, "on_each_pair's_order": {"agree": 0, "disagree": 0, "too_close_to_tell": 3}}, "HSE06 against r²SCAN": {"on_each_member's_sign": {"agree": 3, "disagree": 0}, "on_each_pair's_order": {"agree": 0, "disagree": 0, "too_close_to_tell": 3}, "mean_difference": -0.167, "mean_absolute_difference_as_percent_of_the_mean_size": 3.3, "mean_absolute_difference_in_changes_between_members_as_percent_of_their_mean_size": null}, "DD-PBE0 against r²SCAN": {"on_each_member's_sign": {"agree": 3, "disagree": 0}, "on_each_pair's_order": {"agree": 0, "disagree": 0, "too_close_to_tell": 3}, "mean_difference": -0.233, "mean_absolute_difference_as_percent_of_the_mean_size": 4.6, "mean_absolute_difference_in_changes_between_members_as_percent_of_their_mean_size": null}, "HISS against r²SCAN": {"on_each_member's_sign": {"agree": 3, "disagree": 0}, "on_each_pair's_order": {"agree": 0, "disagree": 0, "too_close_to_tell": 3}, "mean_difference": -0.567, "mean_absolute_difference_as_percent_of_the_mean_size": 11.3, "mean_absolute_difference_in_changes_between_members_as_percent_of_their_mean_size": null}, "HSE06, relaxed against r²SCAN": {"on_each_member's_sign": {"agree": 3, "disagree": 0}, "on_each_pair's_order": {"agree": 0, "disagree": 0, "too_close_to_tell": 3}, "mean_difference": -0.167, "mean_absolute_difference_as_percent_of_the_mean_size": 3.3, "mean_absolute_difference_in_changes_between_members_as_percent_of_their_mean_size": null}}}, {"quantity": "the mean over sites of the formation energy at charge −1, in eV", "methods_and_checks": ["Plane-wave PAW DFT in our DFT code, in periodic amorphous cells of about 72 metal atoms that a learned potential quenched and r²SCAN relaxed. r²SCAN found the structures, and the hybrids are single points there. DD-PBE0 has 1/ε∞ of exact exchange, and HISS is a double range-separated hybrid. Each site is an O that was chosen at random, apart from its cell's others. \"HSE06, relaxed\" is no single point, but has each structure converged again in HSE06. At each charge DFT relaxed starting structures about the site. Where a first round of those gave a form of the wanted sort, with an even number of electrons, a learned potential proposed more. The lowest form of that sort was taken, which needn't be the lowest in the cell. Where hops were searched, it then settled, step by step, into any lower minimum that it reaches with its charge kept, either over less than 0.2 eV or, if that minimum is no hop away, by a way no higher than its lowest hop. The film wasn't annealed about it. Only the ion F⁻ was searched, between the film's atoms or in the place of an O that it pushes out. The first starts lay within about 3.5 Å of the chosen O, and were followed wherever they relaxed to. A formation energy has the Fermi level at the same method's conduction edge, counts F from ½F₂ at rest, and has Kumagai and Oba's correction for a charge's images. A site that has no such form, as one that traps nothing, has no value. Two sites that lead to one form count once. The methods share their sites, so they can agree on a difference that is only the sites' scatter. At 30 sites of ten such defects in three compositions, r²SCAN's search was repeated with up to twice the starts and other random shakes. Of their 55 forms, 51 kept their energy within 0.05 eV. The other four differed by 0.3 to 0.5 eV (20 to 35% of r²SCAN's mean gap), two each way, so a search can miss a lower form. In cells four times as large, relaxed again in r²SCAN at the lower cutoff and with no new search, 55 formation energies moved by 0.13 eV, and 39 levels by 0.12 (root mean squares; both about 9% of that gap). Those of charged added O, of two holes and of two trapped electrons moved by up to 0.5. At the same structures, 16 r²SCAN levels differed in VASP by 0.04 eV, and 47 formation energies by 0.08 (root mean squares; 3 and 6% of that gap). No energy or level of this defect in an amorphous film was compared with a measurement, so those and their trends with composition are unchecked. In crystals, the enthalpies of making ZnF₂ and GaF₃ from their metals' oxides and F₂, with O₂ given off, were compared with measured ones, at 298 K and with r²SCAN's harmonic modes. HSE06's were 2.5% off (0.05 eV for each F; a root mean square), within our bar of 0.2 eV, r²SCAN's and DD-PBE0's 3%, and HISS's 6%. HSE06's gap of amorphous InGaZnO₄ is 21% under measured ones, and DD-PBE0's and HISS's are 8 to 9% over."], "members": [{"member": "In:Ga:Zn = 1:0:2, cooled at 10 K/ps", "note": "Over 13 of 14 sites, with a standard error of about 0.06. Hops were searched at 12 sites, which lets a form settle lower.", "r²SCAN": -2.99, "HSE06": -2.94, "DD-PBE0": -3.25, "HISS": -3.61, "HSE06, relaxed": -2.96}, {"member": "In:Ga:Zn = 1:1:2, cooled at 30 K/ps", "note": "Over 15 of 16 sites, with a standard error of about 0.08. Hops were searched at 15 sites, which lets a form settle lower.", "r²SCAN": -3.24, "HSE06": -3.22, "DD-PBE0": -3.68, "HISS": -3.84, "HSE06, relaxed": -3.24}, {"member": "In:Ga:Zn = 1:3:2, cooled at 10 K/ps", "note": "Over 14 of 16 sites, with a standard error of about 0.05. Hops were searched at 16 sites, which lets a form settle lower.", "r²SCAN": -3.42, "HSE06": -3.42, "DD-PBE0": -3.96, "HISS": -4.05, "HSE06, relaxed": -3.45}], "agreement": {"margin": 0.12, "all methods": {"on_each_member's_sign": {"agree": 3, "disagree": 0}, "on_each_pair's_order": {"agree": 3, "disagree": 0}}, "HSE06 against r²SCAN": {"on_each_member's_sign": {"agree": 3, "disagree": 0}, "on_each_pair's_order": {"agree": 3, "disagree": 0}, "mean_difference": 0.0233, "mean_absolute_difference_as_percent_of_the_mean_size": 0.7, "mean_absolute_difference_in_changes_between_members_as_percent_of_their_mean_size": 11.6}, "DD-PBE0 against r²SCAN": {"on_each_member's_sign": {"agree": 3, "disagree": 0}, "on_each_pair's_order": {"agree": 3, "disagree": 0}, "mean_difference": -0.413, "mean_absolute_difference_as_percent_of_the_mean_size": 12.8, "mean_absolute_difference_in_changes_between_members_as_percent_of_their_mean_size": 65.1}, "HISS against r²SCAN": {"on_each_member's_sign": {"agree": 3, "disagree": 0}, "on_each_pair's_order": {"agree": 3, "disagree": 0}, "mean_difference": -0.617, "mean_absolute_difference_as_percent_of_the_mean_size": 19.2, "mean_absolute_difference_in_changes_between_members_as_percent_of_their_mean_size": 7.0}, "HSE06, relaxed against r²SCAN": {"on_each_member's_sign": {"agree": 3, "disagree": 0}, "on_each_pair's_order": {"agree": 3, "disagree": 0}, "mean_difference": 0.0, "mean_absolute_difference_as_percent_of_the_mean_size": 0.6, "mean_absolute_difference_in_changes_between_members_as_percent_of_their_mean_size": 14.0}}}]}